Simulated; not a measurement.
{"formula": "Y3MgRhIr2Zn2", "space_group": "Amm2", "property": "Bader charges", "method": {"name": "r²SCAN, with Bader's analysis of the density", "program": "our DFT code", "known_error": "In our tests on over 100 crystals, our DFT code's and VASP's mean charges of an element differed by 0.01 e in the median, and by about 0.3 e at most, in perchlorates, where our DFT code's match a calculation with all the electrons."}, "notes": ["A Bader charge is not an oxidation state: in a salt it's usually smaller, and in an alloy it also counts how the atoms share the space.", "Our own script averages the atoms' charges, and gives any maximum of the density on a bond between two like atoms of a non-metal or metalloid to those atoms.", "Electrons between the atoms, as in an electride, count as an atom's unless the density has a maximum there.", "The values leave out spin–orbit coupling."], "structure": {"cell": {"a": 3.953, "b": 12.367, "c": 7.115}, "sites": [["Y", "2a", 0, 0, 0], ["Y", "4d", 0, 0.21, 0.3955], ["Mg", "2b", 0.5, 0, 0.3623], ["Rh", "2a", 0, 0, 0.6113], ["Ir", "4e", 0.5, 0.1666, 0.1007], ["Zn", "4e", 0.5, 0.1238, 0.7194]], "relaxed_in": "r²SCAN", "starting_structure": "a calculated one from the Open Quantum Materials Database"}, "values": {"mean_charges_e": {"Y": 1.67, "Mg": 1.47, "Rh": -1.85, "Ir": -2.23, "Zn": -0.09}, "mean_basin_volumes_Å3": {"Y": 15.1, "Mg": 6.6, "Rh": 27.4, "Ir": 30.9, "Zn": 16.5}}, "ground_state": {"method": "r²SCAN", "program": "our DFT code", "energy_above_hull_meV_per_atom": 7, "magnetic_order": "none"}, "run_times": {"this_property": ["Our DFT code, r²SCAN single point with Bader charges (9 atoms, 540 k-points): 52 s on 4 vCPUs (AMD EPYC)."]}}